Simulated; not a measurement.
{"formula": "CsSb2Se4", "space_group": "P-1", "property": "relaxed structure and formation energy", "method": {"name": "r²SCAN+rVV10", "program": "dft", "known_error": "On compounds with a large volume per atom in our tests, it missed measured formation enthalpies by 0.06 eV per atom and volumes by 1.7% on average. Its competing phases and elements may have used any of our builds. Put on one zero, their energies agreed within 0.13 meV per atom in nine of ten, but about one magnetic run in fifty ended in another state."}, "notes": ["A learned potential took the relaxation's first steps, and DFT finished it. No distortion of lower symmetry was looked for, except any that an order of spins or orbitals brings, so the crystal may be unstable against one.", "The values with spin–orbit coupling rest on a further run, with no atom moved. All the others leave it out.", "The hull is built from a list of measured and predicted phases of these elements, in the same method. Most of those were relaxed by a learned potential and then loosely by DFT, which in a few left the potential's cell as it was.", "A label such as Sb1 counts that element's sites, in the structure's order.", "The formation energy is relative to bcc Cs, rhombohedral Sb and trigonal Se.", "Our list of phases has no other structure of this formula, so none was compared.", "Without spin–orbit coupling, a narrow gap in r²SCAN+rVV10 of a compound of Sb, Te, Hg or Tl can be too wide as well as too narrow."], "structure": {"cell": {"a": 6.565, "b": 7.056, "c": 9.86, "alpha": 80.4, "beta": 86.77, "gamma": 74.92}, "sites": [["Cs", "2i", 0.17, 0.1753, 0.0607], ["Sb", "2i", 0.1596, 0.1875, 0.5382], ["Sb", "2i", 0.4309, 0.6005, 0.6669], ["Se", "2i", 0.0858, 0.4845, 0.7097], ["Se", "2i", 0.214, 0.8489, 0.394], ["Se", "2i", 0.3269, 0.9338, 0.7617], ["Se", "2i", 0.3979, 0.5882, 0.0847]], "relaxed_in": "r²SCAN+rVV10", "before_relaxation": {"source": "a calculated one from the Materials Project", "space_group": "P-1", "cell": {"a": 6.809, "b": 7.042, "c": 10.027, "alpha": 80.36, "beta": 87.79, "gamma": 75.64}, "sites": [["Cs", "2i", 0.1778, 0.1701, 0.0666], ["Sb", "2i", 0.1551, 0.1871, 0.5422], ["Sb", "2i", 0.4146, 0.5998, 0.6715], ["Se", "2i", 0.0833, 0.4814, 0.7137], ["Se", "2i", 0.2068, 0.8467, 0.4008], ["Se", "2i", 0.3166, 0.934, 0.7629], ["Se", "2i", 0.4058, 0.5844, 0.0848]]}}, "values": {"formation_energy_eV_per_atom": -0.615, "energy_above_hull_meV_per_atom": 0, "cohesive_energy_eV_per_atom": 3.07, "band_gap_eV": 1.18, "gap_is_direct": false, "least_direct_gap_eV": 1.56, "density_g_per_cm3": 5.29, "volume_Å3_per_atom": 31.06, "magnetic_order": "none", "formation_energy_with_spin_orbit_eV_per_atom": -0.609, "band_gap_with_spin_orbit_eV": 1.17, "least_direct_gap_with_spin_orbit_eV": 1.53, "dimensions_of_bonding": 3, "is_polar": false, "nearest_neighbours_Å": {"Se–Se": 2.39, "Sb–Se": 2.57, "Cs–Se": 3.61}, "neighbours": {"Cs": "10 Se at 3.61 to 3.99 Å", "Sb1": "5 Se at 2.57 to 3.25 Å", "Sb2": "4 Se (2 at 2.59, 1 at 2.73 and 1 at 3.15 Å) [SbSe₄, with angles of 85 to 175°; 1 more Se at 3.53 Å]", "Se1": "3 Sb (1 at 2.59, 1 at 2.84 and 1 at 3.25 Å, the nearest two 101° apart) and 2 Cs at 3.61 and 3.76 Å", "Se2": "3 Sb (1 at 2.57, 1 at 2.91 and 1 at 3.15 Å) and 1 Cs at 3.66 Å", "Se3": "2 Sb at 2.59 and 2.68 Å (101° apart) and 3 Cs (1 at 3.62, 1 at 3.67 and 1 at 3.81 Å)", "Se4": "1 Se at 2.39 Å, 1 Sb at 2.73 Å (Se–Se–Sb 106°) and 4 Cs at 3.65 to 3.99 Å"}, "shortest_distances_of_other_pairs_Å": {"Sb–Sb": 3.75}, "lowest_mixture_of_other_formulas": [{"formula": "CsSb3Se5", "space_group": "P2_1/c", "share_of_atoms": 0.823, "formation_energy_eV_per_atom": -0.55, "structure_is_from": "OQMD"}, {"formula": "Cs3SbSe4", "space_group": "Pnma", "share_of_atoms": 0.091, "formation_energy_eV_per_atom": -1.086, "structure_is_from": "the Materials Project"}, {"formula": "CsSe4", "space_group": "Pbcm", "share_of_atoms": 0.086, "formation_energy_eV_per_atom": -0.534, "structure_is_from": "the Materials Project"}], "energy_above_that_mixture_meV_per_atom": -17}, "notes_on_the_results": {"notes": ["Through its 5 Se, Sb1 shares edges with 4 Sb, and a corner with 1 Sb (Sb–Se–Sb 101°). Through its 4 Se, Sb2 shares edges with 2 Sb, and a corner with 1 Sb (Sb–Se–Sb 101°). That count leaves out Cs.", "No moments survive from a start with parallel spins.", "The band gap is indirect, from a point near k = (0, 0, 0.33) to the zone-boundary point k = (0.5, 0.5, 0). The least direct gap lies at a point near k = (−0.43, 0.21, 0.32). Here k is in the reciprocal axes of the conventional cell."]}, "run_times": {"relaxation_and_ground_state": ["r²SCAN+rVV10 single point, 2 runs (14 atoms): 14 s (24 k-points, spin-polarised) and 15 s (100 k-points) on 16 vCPUs (AMD EPYC).", "r²SCAN+rVV10 single point (14 atoms, 18 k-points): 14 s on 4 vCPUs (AMD EPYC).", "r²SCAN+rVV10 relaxation (14 atoms, 24 k-points, 10 steps): 19 s on 16 vCPUs (AMD EPYC).", "r²SCAN+rVV10 single point with band energies, 3 runs (14 atoms, 24 k-points): from 8 s (bands at 15 k-points) to 18 s (bands at 113 k-points) on 16 vCPUs (AMD EPYC), summing to 43 s.", "r²SCAN+rVV10+SOC single point with band energies (14 atoms, 18 k-points, bands at 14 k-points): 19 s on 16 vCPUs (AMD EPYC).", "Together these used 30 vCPU-minutes."]}}